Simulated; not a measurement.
{"formula": "Pr3Ga3Ge2O10S3", "space_group": "P-62c", "property": "relaxed structure and ground state", "method": {"name": "vdW-DF3-opt2", "program": "VASP 6.6.1", "in_general": "The crystal is relaxed with density functional theory in VASP, a plane-wave PAW code, using vdW-DF3-opt2, a nonlocal van der Waals functional, with spin. DFT starts from a learned potential's guess (PET-MAD or PET-OMat) where that lies near the starting structure, and from the starting structure too where the guess goes far. A few collinear magnetic orders are tried wherever a moment survives, and the relaxation keeps the starting symmetry unless such an order lowers it. All this is at 0 K, for perfectly ordered crystals, without zero-point energy, spin–orbit coupling or a Hubbard U. VASP gives the energies, forces and stresses, and our own optimiser moves the atoms and the cell, with the stress corrected for the finite cutoff.", "caveats": ["Holding 4f in the core can leave false steps in formation energy against La and Lu, which keep it in the valence. We haven't measured them in vdW-DF3-opt2. A frozen 4f shell overstates the lanthanides' contraction. In our r²SCAN tests against measured cells, insulators' volumes were typically 2% too large with Pr or Nd and 1 to 2% too small with Dy to Tm, against 0.5% too large with Y, La or Lu.", "Pr's filled 4f level can really lie above the anions' bands, and narrow the gap greatly. Pr₂O₃'s measured optical gap is 3.9 eV (quoted by Boust et al., arXiv:2110.00400), while in our test HSE06 gave 5.3 with that shell frozen.", "The starting structure is from Yan et al., Dalton Transactions, 2025, doi:10.1039/d5dt01100k, with one misprinted coordinate corrected.", "Our PAW files hold the 4f electrons of Pr in the core, as those of a trivalent ion, so its 4f moments and levels are left out unless a method treats that shell by name."]}, "notes": ["Pr is calculated as trivalent, with its 4f electrons held in the core, so their moment and levels are left out."], "values": {"volume_Å3_per_atom": 15.56, "density_g_per_cm3": 5.25, "formation_energy_eV_per_atom": -2.259, "band_gap_eV": 2.99, "magnetic_order_without_4f_moments": "none"}, "structure": {"cell": {"a": 10.099, "c": 7.4}, "sites": [["Pr", "6h", 0.0329, 0.3859, 0.25], ["Ga", "6g", 0.8085, 0, 0], ["Ge", "4f", "1/3", "2/3", 0.0047], ["O", "2c", "1/3", "2/3", 0.25], ["O", "6g", 0.1791, 0, 0], ["O", "12i", 0.1589, 0.502, 0.5379], ["S", "6h", 0.0197, 0.689, 0.25]], "relaxed_in": "vdW-DF3-opt2", "starting_structure": "a measured one, from a paper's table", "before_relaxation": {"space_group": "P-62c", "cell": {"a": 10.092, "c": 7.425}, "sites": [["Pr", "6h", 0.0239, 0.3814, 0.25], ["Ga", "6g", 0.8094, 0, 0], ["Ge", "4f", "1/3", "2/3", 0.0114], ["O", "2c", "1/3", "2/3", 0.25], ["O", "6g", 0.1764, 0, 0], ["O", "12i", 0.16, 0.5033, 0.5342], ["S", "6h", 0.0163, 0.6903, 0.25]]}}, "notes_on_the_results": {"notes": ["Relaxed Pr₃Ga₃Ge₂O₁₀S₃: space group P-62c, 42 atoms in the primitive cell, 15.56 Å³ per atom, 5.25 g/cm³", "Neighbours: Pr has 7 O at 2.36 to 2.94 Å and 2 S at 3.13 Å [1 more S at 3.90 Å]. Ga has 2 O at 1.87 Å (113° apart) and 2 S at 2.27 Å [GaO₂S₂ tetrahedron, angles 105 to 113°]. Ge has 4 O (3 at 1.74 and 1 at 1.82 Å) [GeO₄, with angles of 100 and 117°]. O1 has 2 Ge at 1.82 Å (180° apart) and 3 Pr at 2.94 Å. O2 has 2 Ga at 1.87 Å (127° apart) and 2 Pr at 2.68 Å. O3 has 1 Ge at 1.74 Å and 2 Pr at 2.36 and 2.46 Å. S has 2 Ga at 2.27 Å (109° apart) and 2 Pr at 3.13 Å. The shortest Ga–Ga distance is 3.35 Å, Pr–Ge 3.46 Å, Pr–Ga 3.60 Å, Ge–Ge 3.63 Å and Pr–Pr 3.74 Å.", "Formation energy: −2.259 eV per atom, from double hcp Pr (space group P6_3/mmc), α-Ga (space group Cmce), Ge (space group Fd-3m), O₂ molecules and orthorhombic S₈ (space group Fddd).", "Holding 4f in the core can leave false steps in formation energy against La and Lu, which keep it in the valence. We haven't measured them in vdW-DF3-opt2. A frozen 4f shell overstates the lanthanides' contraction. In our r²SCAN tests against measured cells, insulators' volumes were typically 2% too large with Pr or Nd and 1 to 2% too small with Dy to Tm, against 0.5% too large with Y, La or Lu. Pr's filled 4f level can really lie above the anions' bands, and narrow the gap greatly. Pr₂O₃'s measured optical gap is 3.9 eV (quoted by Boust et al., arXiv:2110.00400), while in our test HSE06 gave 5.3 with that shell frozen.", "Magnetism: no moments survive from a start with parallel spins. Pr's 4f moment is left out, since its 4f electrons are held in the core.", "Band gap (vdW-DF3-opt2): 2.99 eV. Whether it is direct is left open, since the calculated cell is nearly 2 copies of a smaller one, whose bands it folds together."]}, "run_times": {"this_calculation": ["The learned potential PET-OMat, first guess at the structure, which DFT may not use (42 atoms): 14 s on 4 vCPUs (AMD EPYC).", "VASP, vdW-DF3-opt2 single point, 2 runs (42 atoms): 3.0 min (12 k-points, spin-polarised, light settings) and 8.8 min (36 k-points) on 32 vCPUs.", "The learned potential PET-OMat, finite-difference Hessian to precondition DFT's relaxation (42 atoms): 11 s on 4 vCPUs (AMD EPYC).", "VASP, vdW-DF3-opt2 relaxation (42 atoms, 12 k-points, 3 steps): 4.8 min on 32 vCPUs (AMD EPYC).", "VASP, vdW-DF3-opt2 single point with band energies (42 atoms, 3×3×3 k-mesh, bands at 37 k-points): 16 min on 32 vCPUs (AMD EPYC).", "Together these used 17 vCPU-hours."]}}